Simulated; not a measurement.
{"formula": "Ru2MnGa", "space_group": "P4/mmm", "property": "magnetic ground state among collinear orders", "method": {"name": "r²SCAN", "program": "dft", "known_error": "On metals of V to Ni other than oxides and halides in our tests, it told rightly whether a magnet has a net moment or is an antiferromagnet in 82 of 96, made strong magnets' net moments 14% too large on average, and gave moments to 13 of 22 that have no magnetic order. Its competing phases and elements may have used any of our builds. Put on one zero, their energies agreed within 0.13 meV per atom in nine of ten, but about one magnetic run in fifty ended in another state."}, "notes": ["The moments are spins alone, and a site's is that within a sphere whose radius is about 0.4 of its atom's shortest bond.", "Plain r²SCAN's moments in the antiferromagnetic metals that we tested were about right where the measured ones are large, but 1 to 2 μB too high where those are about 2 μB or less. Plain r²SCAN also gives moments, small or large, to many metals that have no magnetic order."], "caution": "Some of these results are doubtful; see the notes after them.", "values": {"magnetic_order": "antiferromagnetic", "kind_of_order_is_decided_in_this_method": true, "net_moment_μB_per_formula_unit": 0.0, "site_moments_μB": {"Mn": [3.4, -3.4]}, "list_of_orders": [{"order": "the ground state's order (spins opposed in all of the Mn–Mn pairs at 3.02 Å and all at 4.21 Å)", "energy_meV_per_magnetic_atom": -1.2}, {"order": "parallel spins", "energy_meV_per_magnetic_atom": 0}, {"order": "spins opposed in none of the Mn–Mn pairs at 3.02 Å and 1/4 at 4.21 Å", "energy_meV_per_magnetic_atom": 10.4}, {"order": "spins opposed in half of the Mn–Mn pairs at 3.02 Å and half at 4.21 Å", "energy_meV_per_magnetic_atom": 34}]}, "structure": {"cell": {"a": 4.223, "c": 3.002}, "sites": [["Ru", "2e", 0, 0.5, 0.5], ["Mn", "1a", 0, 0, 0], ["Ga", "1c", 0.5, 0.5, 0]], "relaxed_in": "r²SCAN", "starting_structure": "a calculated one from the Open Quantum Materials Database"}, "ground_state": {"method": "r²SCAN", "program": "dft", "energy_above_hull_meV_per_atom": 48}, "notes_on_the_results": {"notes": ["By their coarse meshes of k-points, the list's energies can be several meV off.", "The crystal lies 48 meV per atom above another structure of this formula, one from the Materials Project in space group Fm-3m.", "Spins are opposed in all of the Mn–Mn pairs at 3.00 Å and in all at 4.22 Å. The spins form alternating (111) layers, 2.1 Å apart.", "This is the lowest state found from ten collinear starts. The list's distances and energies, per Mn, are from rougher runs with fewer k-points, on the structure relaxed from parallel spins. With the two compared states relaxed and with the full k-points, this state lies 5.4 meV per Mn below parallel spins. The list leaves out further states, from +40 up."]}}